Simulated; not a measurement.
{"material": "amorphous Ge₂₁Te₅₂Se₂₇", "family": "selector and phase-change alloys", "design": {"base": "Te", "second": "Se", "second_percent": 27, "third": "Ge", "third_percent": 21, "fourth": null, "fourth_percent": 0}, "nominal_atomic_percent": {"Ge": 21.0, "Se": 27.0, "Te": 52.0}, "method": "A learned potential (a NEP) cooled 6 melts of about 100 atoms (starting temperature 1200 K) at 0.7 K/ps, under 0.3 GPa, and another, PET-MAD, annealed them. r²SCAN+rVV10 then relaxed each glass's atoms and volume at 0 K. The melts were cooled under a load, which was chosen to bring six trial glasses near their measured densities. So fast a quench leaves more disorder than a real glass has, and the composition may really crystallise or unmix. The cells were relaxed in r²SCAN+rVV10 at one k-point, without spin, first by VASP and then more tightly by our DFT code, which moved a cell's atoms by up to 1.24 Å. The density, the neighbours, the spectrum and HSE06's levels are our DFT code's, of the cells as it left them. The moduli, the formation energy and any dielectric constant are VASP's, of the cells as VASP had left them. A cell counts as relaxed if no force is over 0.15 eV/Å. A learned potential proposes how the ions follow a strain or a field, and directions in which it slides are pinned. That can leave one cell's modulus a fifth too high. The moduli are Voigt's averages, an upper bound. Neighbours are counted within 0.4 Å of the sum of their covalent radii but not across four-membered rings, and their means are over the atoms. The mean bond length averages each kind of bond's median. The formation energy is from the elements' crystals and molecules, whose runs had their own cutoff and k-meshes, with no correction. The electrons' responses are plain r²SCAN's. The spectrum is our DFT code's, of independent electrons on a 2×2×2 mesh, with the empty bands raised by HSE06's shift. Tauc's line is fitted where α is 100,000 to 400,000 per cm. The index is at 1550 nm, from that spectrum alone. The index leaves out the defects' absorption, below the Tauc gap or under 0.25 eV in r²SCAN. From that cut up to the foot of the range of Tauc's fit, or to 0.2 eV above the cut if that is higher, ε₂ is capped by a curve of Tauc's form, (1 − cut/E)², which is scaled to meet the spectrum there, so that ε₂ falls to zero with no step. That shape is a choice. The index's standard error holds the cut and the cap still. A nearly gapless cell's index can be a fifth from the others'. In plain r²SCAN the mean gap of the cells is 0.42 eV at Γ, but 0.35 eV on the spectrum's mesh, so a gap at Γ can overstate a cell's band gap.", "check_against_measurements": {"summary": "Against measurements on chalcogenide films and glasses, this method's mean error, and its root-mean-square error in a change, were: density 3% low and 4% (32 cases, and 1 with no value); Young's modulus 14% low and 20% (32 cases); index 7% high and 11% (18 cases); dielectric constant κ 4% high and 24% (8 cases, and 2 with no value); Tauc gap 22% low and 29% (27 cases). Over amorphous materials of all sorts, they were 1% high and 2% for 50 bond lengths, and 1% high and 13% for 53 coordination numbers. Between like materials the Tauc gap did no better than predicting no change. There were too few cases to judge dielectric constant κ. No formation energy or thermal conductivity was compared. The check didn't have the cap on the spectrum, or our DFT code's relaxation, spectra and levels, so the errors with those are untested.", "properties": {"density": {"bar": "met", "least_change_taken_as_resolved": "10%"}, "Young's modulus": {"bar": "missed, with an error in a change of 20%, against a bar of 13% and 44% for predicting no change", "least_change_taken_as_resolved": "22%"}, "refractive index": {"bar": "missed, with an error in a change of 11%, against a bar of 3.5% and 22% for predicting no change", "least_change_taken_as_resolved": "13%"}, "mean bond length": {"bar": "missed, with an error in a change of 2.7% among films, against a bar of 2% and 22% for predicting no change", "least_change_taken_as_resolved": "4%"}, "mean coordination number": {"bar": "missed, with an error in a change of 13% (15% among films), against a bar of 10% and 69% for predicting no change", "least_change_taken_as_resolved": "17%"}}, "failed": {"Tauc gap, between like materials": "an error in a change of 29%, against a bar of 9% and 24% for predicting no change"}}, "density_g_per_cm3": {"mean": 5.045, "standard_error": 0.035, "cells": 6}, "youngs_modulus_gpa": null, "refractive_index": {"mean": 3.582, "standard_error": 0.07, "cells": 6}, "static_dielectric_constant": {"mean": 22.874, "standard_error": 3.179, "cells": 2}, "tauc_gap_ev": {"mean": 0.8, "standard_error": 0.04, "cells": 6}, "mean_coordination": {"mean": 2.493, "standard_error": 0.029, "cells": 6}, "mean_bond_length_angstrom": {"mean": 2.576, "standard_error": 0.006, "cells": 6}, "formation_energy_ev_per_atom": {"mean": -0.025, "standard_error": 0.002, "cells": 6}, "reuss_lower_bound_on_youngs_modulus_gpa": null, "neighbours": {"Ge": {"Ge": {"number": 0.095, "median_distance_angstrom": 2.486}, "Se": {"number": 2.254, "median_distance_angstrom": 2.385}, "Te": {"number": 1.627, "median_distance_angstrom": 2.613}}, "Se": {"Ge": {"number": 1.753, "median_distance_angstrom": 2.385}, "Te": {"number": 0.247, "median_distance_angstrom": 2.586}}, "Te": {"Ge": {"number": 0.657, "median_distance_angstrom": 2.613}, "Se": {"number": 0.128, "median_distance_angstrom": 2.586}, "Te": {"number": 1.365, "median_distance_angstrom": 2.796}}}, "spectrum": {"note": "Near and below the gap it includes the defect states that so fast a quench leaves. There one cell's transition can dominate, and so coarse a mesh can exaggerate it.", "photon_energy_ev": [0.3, 0.8, 1.3, 1.8, 2.3, 2.8, 3.3, 3.8], "epsilon_2": [0.0, 2.032, 4.492, 8.312, 11.044, 11.497, 10.469, 8.76]}, "each_cells_hse06_gap_between_levels_at_gamma_ev": [0.683, 0.608, 0.662, 0.528, 0.984, 0.572], "hse06_shift_of_the_spectrum_ev": 0.361, "each_cells_refractive_index": [3.837, 3.71, 3.516, 3.527, 3.357, 3.524], "notes_on_the_results": {"why_null": "Values of youngs_modulus_gpa and reuss_lower_bound_on_youngs_modulus_gpa that aren't known to be sound are left out.", "remarks": ["Cell 2 gave no response to a field. As VASP had left it, its gap in r²SCAN is under 0.25 eV, which is too narrow for a finite field.", "Cell 4 gave no response to a field. As VASP had left it, its gap in r²SCAN is under 0.25 eV on the spectrum's finer mesh, which is too narrow for a finite field, and its response is left out.", "HSE06's highest filled and lowest empty levels at Γ may be a defect's.", "HSE06's shift is how much further apart it puts the six levels on each side of the gap, on average, than r²SCAN does.", "Tauc's line is fitted to the cells' mean r²SCAN spectrum of independent electrons, raised by HSE06's shift, where α is 100,000 to 400,000 cm⁻¹.", "The cells that have a spectrum have a mean density of 5.045 g/cm³.", "These cells' mean spectrum absorbs at the index's wavelength (α is about 20,000 cm⁻¹, before any cap), so that figure is the real part.", "The index depends on the place and the shape of its cut. With a linear ramp from 0.2 eV below the cut to 0.2 eV above it, in place of the cap, it would be 3.672."]}, "run_times": ["melt and quench on a learned NEP in LAMMPS, and an anneal on PET-MAD-S 1.6, 6 runs (100 atoms): 1,577 to 1,668 s each on 4 vCPUs (AMD EPYC).", "r²SCAN+rVV10 relaxation in our DFT code, 6 runs (100 atoms): 100 to 925 s each on 8 vCPUs (AMD EPYC, Intel Xeon).", "r²SCAN optical spectrum and HSE06 levels in our DFT code, 6 runs (100 atoms): 132 to 211 s each on 16 vCPUs (AMD EPYC, Intel Xeon)."]}